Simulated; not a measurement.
{"formula": "LiMnPaS4", "space_group": "Imma", "property": "refractive index and optical absorption", "method": {"name": "r²SCAN by independent particles, moved to HSE06's gap, without excitons, local fields, phonons or spin–orbit coupling", "program": "dft", "known_error": "We have no test on magnets, and in our tests on 54 other crystals with direct gaps over 1.2 eV, it missed the refractive index measured below the gap by 3% on average."}, "notes": ["The onsets share the error of HSE06's gap. In our tests on eight chalcogenides of divalent manganese, HSE06 missed the measured gap by 0.3 eV on average, and was about 1 eV too narrow in the one oxide.", "The remaining notes are on the crystal's structure and ground state.", "Few compounds of Pa have been made, so a missing competing phase is likelier than usual.", "With spin–orbit coupling a gap in r²SCAN is usually too narrow, so it needn't be nearer the real one than the gap without.", "r²SCAN can choose the wrong magnetic order, or give one to a crystal that really has none."], "caution": "Some of these results are doubtful; see the notes after them.", "values": {"refractive_index_at_long_wavelengths": 2.46, "electronic_permittivity": 6.05, "refractive_index_at_589_nm": 2.76, "refractive_index_at_589_nm_by_polarisation": {"along a": 2.62, "along b": 2.83, "along c": 2.83}, "birefringence_at_long_wavelengths": 0.164, "birefringence_at_589_nm": 0.212, "abbe_number": null, "onset_of_direct_absorption_at_1_per_μm_eV": 2.25, "onset_above_band_gap_eV": 0.24, "onset_of_direct_absorption_at_10_per_μm_eV": 2.55, "direct_absorption_at_589_nm_per_μm": 0.058, "efficiency_of_an_ideal_solar_cell_0.5_μm_thick_by_direct_absorption_percent": 16.1}, "structure": {"cell": {"a": 7.475, "b": 8.151, "c": 10.316}, "sites": [["Li", "4e", 0, 0.25, 0.6532], ["Mn", "4c", 0.25, 0.25, 0.25], ["Pa", "4a", 0, 0, 0], ["S", "8h", 0, 0.0325, 0.2502], ["S", "8i", 0.2337, 0.25, 0.9941]], "relaxed_in": "r²SCAN", "starting_structure": "a calculated one from the Alexandria database"}, "ground_state": {"method": "r²SCAN", "program": "dft", "energy_above_hull_meV_per_atom": 9, "magnetic_order": "antiferromagnetic"}, "notes_on_the_results": {"notes": ["Every transition is moved up by 1.09 eV, which makes the least direct gap 2.00 eV, as in HSE06. That is also its band gap.", "The transition across r²SCAN's least direct gap is forbidden or nearly so: its Kane energy 2|p|²/m is under 0.01 eV. The first transition at that point whose mean Kane energy is 1 eV or more lies 2.60 eV higher.", "Some polarisation reaches 1 per μm at 2.18 eV, and at 2.27 eV all of them do, a spread of 0.09 eV. By axis, it is first reached at 2.25 eV along a, 2.18 eV along b and 2.27 eV along c. In between, the strongest absorption falls back to 1.3 per μm, at 2.25 eV.", "Up to 9 eV, the mean ε₂, smoothed by 0.1 eV, has peaks of 3.4 at 2.7 eV, 7.3 at 5.2 eV and 6.6 at 7.5 eV.", "Light of 589 nm lies above the direct gap, so the index there is the real part of a complex one, which we haven't tested and which can change fast with the wavelength. The mean index rises by 0.3727 from 656 to 486 nm, for an Abbe number of 4.7, which doesn't count, since the crystal absorbs at or near those wavelengths.", "Sunlight (AM1.5G) offers 14.5 mA/cm² above the band gap of 2.00 eV, of which a film 500 nm thick on a mirror, with no reflection at its front, absorbs 10.3. With only the radiative loss of a perfect absorber with that gap, a film's efficiency would be 16.1%. That is as uncertain as the absorption near the edge.", "The shift exceeds the gap that it corrects, so the strength of the absorption near the edge is uncertain. Where that absorption is strong, the index is uncertain too, even at long wavelengths. In a magnet one shift for all transitions is crude, and those within an ion's own shell, which colour many such crystals, are missing. If p, d or f levels of Pa form a band edge, spin–orbit coupling mixes them, which can brighten a weak or forbidden transition, though not one that parity forbids, and can shrink the spread between polarisations. r²SCAN misplaces the f levels of Pa, so the transitions from or to them are unreliable.", "Spin–orbit coupling, which is left out, narrows the band gap by an estimated 0.17 eV, and may move the onsets by as much. The absorption at 589 nm could then be much stronger.", "The remaining notes are on the crystal's structure and ground state.", "Without a U, the gap in r²SCAN of a compound with moments on an open d shell can be several times too narrow."]}, "run_times": {"this_property": ["HSE06 single point with band energies (28 atoms, 18 k-points, bands at 6 k-points, spin-polarised): 8.3 min on 32 vCPUs (Intel Xeon).", "r²SCAN single point with independent-particle optics, 2 runs (28 atoms, 64 k-points, spin-polarised): 36 s (1 k-point for the optics, 109 empty bands) and 31 min (185 empty bands, k·p interpolation between the k-points) on 16 vCPUs (Intel Xeon).", "Together these used 13 vCPU-hours."]}}